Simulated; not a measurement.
{"formula": "Mn5GaS8", "space_group": "F-43m", "property": "magnetic moments under pressure", "method": {"name": "r²SCAN, from cells of slightly less and more volume with the shape and atoms relaxed, at 0 K", "program": "dft", "known_error": "In our tests of r²SCAN on three strongly magnetic metals, the net moment's fall with pressure was within 12% of the measured one in two of them, but three times too small in YFe₂, and in 29 crystals whose d ln m/d ln V was 1 or more, another meta-GGA found no magnetic order in half, and typically differed by a factor of two in the rest."}, "notes": ["r²SCAN can give V, Cr or Mn moments that are too large, or that the real metal lacks, and may then make it far too soft. In one test, on ten metals in which a third or more of the atoms were of those elements and had at least 1 μB, three bulk moduli were 24 to 43% below the measured ones, and the rest within 18%.", "The remaining notes are on the crystal's structure and ground state.", "Without a U, r²SCAN can turn an insulating sulfide or selenide with moments into a metal, as r²SCAN did GaV₄S₈ in our tests, though most such metals had no gap in HSE06 either.", "r²SCAN can give a metal moments that are too large, or that the real one lacks, and can choose the wrong order.", "r²SCAN's large moments on Mn made several metals' volumes over 5% too large in our tests."], "caution": "The crystal's structure or ground state is in some doubt; see the notes after the results.", "values": {"log_moment_slope_with_log_volume": 0.47, "hydrostatic_bulk_modulus_GPa": 75.6}, "structure": {"cell": {"a": 10.184}, "sites": [["Mn", "4a", 0, 0, 0], ["Mn", "16e", 0.628, 0.628, 0.628], ["Ga", "4c", 0.25, 0.25, 0.25], ["S", "16e", 0.3818, 0.3818, 0.3818], ["S", "16e", 0.8668, 0.8668, 0.8668]], "relaxed_in": "r²SCAN", "starting_structure": "a calculated one from the Alexandria database"}, "ground_state": {"method": "r²SCAN", "program": "dft", "energy_above_hull_meV_per_atom": 32, "magnetic_order": "ferrimagnetic"}, "notes_on_the_results": {"notes": ["With 2% less and more volume (steps of 0.02 in ln V), and the shape and atoms relaxed, in the same magnetic order, the pressure changes by +1.57 and −1.45 GPa, which is a bulk modulus of 75.6 GPa.", "The integral of the spin density's size, which is 1.57 μB per atom, changes by −0.95% when squeezed and by +0.92% when stretched, so d ln m/d ln V is 0.47. The net moment changes by −0.002 and +0.003 μB per formula unit.", "The remaining notes are on the crystal's structure and ground state.", "The Mn ions lie on a symmetry axis and, by a rough count from the net moment, may have their d level partly filled, and no run started from a Jahn–Teller distortion that alternates from ion to ion. So r²SCAN could have missed a gap that needs such a distortion, or an order of the orbitals or charges."]}, "run_times": {"this_property": ["r²SCAN relaxation in a fixed cell, 3 runs (14 atoms, 7×7×7 k-mesh, spin-polarised): from 17 s (2 steps) to 21 s (4 steps) on 16 vCPUs (AMD EPYC), summing to 56 s."]}}